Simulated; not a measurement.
{"formula": "FeSi", "space_group": "P2_13", "property": "vacancy", "of": {"defect": "Fe vacancy", "charge": 0}, "method": {"name": "r²SCAN supercell, relaxed in a fixed cell", "program": "dft", "known_error": "In 25 pure metals the vacancy's energy was 0.3 eV from the measured one on average and up to 1.1 eV off; no alloy or metallic compound was checked, and of magnetic compounds only two oxides, whose O vacancies were 0.3 and 0.9 eV too high."}, "notes": ["It is in an antiferromagnetic supercell of 80 atoms that repeats every 9.8 Å.", "In the compound the chemical potential of Fe is at most its element's, and wherever it is lower, the vacancy costs less by as much.", "The remaining notes are on the crystal's structure and ground state.", "r²SCAN can give a metal moments that are too large, or that the real one lacks, and can choose the wrong order."], "caution": "The crystal's structure or ground state is in some doubt; see the notes after the results.", "structure": {"cell": {"a": 4.445}, "sites": [["Fe", "4a", 0.1109, 0.1109, 0.1109], ["Si", "4a", 0.4052, 0.4052, 0.4052]], "relaxed_in": "r²SCAN", "starting_structure": "a calculated one from the Materials Project"}, "values": {"formation_energy_with_its_atom_put_in_its_element_eV": 1.07, "the_same_with_no_atom_moved_eV": 1.56, "element_as": "ferromagnetic bcc Fe (space group Im-3m)", "change_of_net_moment_muB": 2.2}, "ground_state": {"method": "r²SCAN", "program": "dft", "energy_above_hull_meV_per_atom": 0, "magnetic_order": "antiferromagnetic", "kind_of_order_is_decided_in_this_method": false}, "notes_on_the_results": {"notes": ["A magnetic order or a slight distortion makes its Fe atoms unlike, and this is the cheapest that was calculated.", "Relaxing moves the nearest atoms: 7 Si by 0.01 to 0.23 Å inwards; 2 Fe by under 0.01 Å on average.", "A learned potential (PET-OMat) gave DFT its first guesses, and found no other low minimum by pushing the atoms around this vacancy. Also relaxed: another Fe, 0.07 eV higher (its largest move is Si's 0.17 Å).", "The remaining notes are on the crystal's structure and ground state.", "The magnetic order is undecided, since the lowest states are too close to rank with confidence.", "In its magnetic order, a distortion strains the crystal by up to 1.5% and shifts atoms by up to 0.05 Å, which is averaged out in the structure that is given."]}, "run_times": {"this_property": ["The learned potential PET-OMat, relaxations of a supercell with a vacancy (79 atoms, 2 defect positions): 31 s on 16 vCPUs (Intel Xeon).", "r²SCAN relaxation in a fixed cell, 3 runs (3×3×3 k-mesh, spin-polarised, 5 steps): from 4.1 min (80 atoms) to 5.8 min (79 atoms) on 16 vCPUs (AMD EPYC), summing to 15 min.", "r²SCAN single point, 4 runs (spin-polarised): from 18 s (16 atoms, 135 k-points) to 3.7 min (79 atoms, 3×3×3 k-mesh) on 16 vCPUs (AMD EPYC), summing to 8.8 min.", "r²SCAN single point, 2 runs (79 atoms, 180 k-points, spin-polarised): 9.7 to 11 min each on 32 vCPUs (AMD EPYC).", "Together these used 18 vCPU-hours.", "Its runs, timed or not, include those on the perfect crystal, but not any shared ones behind its element's energy."]}}